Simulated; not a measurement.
{"formula": "Lu2O2(O2)", "space_group": "C2/m", "property": "point defect", "of": {"defect": "N on O's site", "site": ["O", "4i", 0.4042, 0, 0.5478]}, "method": {"name": "HSE06 supercell at one k-point, with the atoms held where r²SCAN left them after a search in PBEsol, and corrected for its size", "program": "VASP 6.6.1, with our DFT code for the band gap and the permittivities, and pydefect 0.10.1 for the correction"}, "notes": ["Charges from +1 to −1 were calculated, in a supercell of 72 atoms whose images lie 9.5 Å apart. There, at one mean-value k-point, away from Γ, VASP relaxed eleven defect structures with PBEsol, and then, with r²SCAN, the best at each charge that the defect held. A relaxation stops, often at its first step in the second functional, once it is predicted to gain under 4 meV more in the first or 8 meV in the second, and that gain is counted. One that runs out of steps may have up to 50 meV left. The size correction (after Kumagai and Oba) uses a static permittivity of 10.1 to 11.4 by axis. Of two sites it is on the one that is lowest at a charge of −1, by 1.63 eV in PBEsol. Its other charges were started only there, and on another site its levels may differ.", "Each charge's spin was chosen at a k-point that splits degenerate levels, and in PBEsol unless another came close there, so a higher one may be the true one. Only the nearest neighbours are listed, so longer bonds may be left out.", "The remaining notes are on the crystal's structure and ground state.", "The gap in r²SCAN is typically 20 to 30% too narrow, by our tests."], "caution": "Some of these results are doubtful; see the notes after them.", "values": {"host_band_gap_eV": 5.93, "stable_charges": [1, 0, -1], "transition_levels": [{"charges": "+1/0", "above_valence_band_eV": 2.01, "below_conduction_band_eV": 3.92}, {"charges": "0/-1", "above_valence_band_eV": 2.75, "below_conduction_band_eV": 3.18}]}, "structure": {"cell": {"a": 6.762, "b": 3.577, "c": 6.035, "beta": 95.77}, "sites": [["Lu", "4i", 0.1795, 0, 0.2278], ["O", "4i", 0.1454, 0, 0.8535], ["O", "4i", 0.4042, 0, 0.5478]], "relaxed_in": "r²SCAN", "starting_structure": "a calculated one from the Alexandria database"}, "ground_state": {"method": "r²SCAN", "program": "our DFT code", "energy_above_hull_meV_per_atom": 25, "magnetic_order": "none"}, "notes_on_the_results": {"notes": ["VASP then ran HSE06 on three of the defect's structures and on the perfect cell, with the atoms held. Those are the states that were stable in r²SCAN or might become so, and the hybrid hasn't tested any other charge. The valence-band top is the perfect cell's highest level, moved by r²SCAN's step from its k-point to the true top, and the gap of 5.9 eV is HSE06's by our DFT code.", "As the Fermi level rises through the gap, the defect's charge goes from +1 to 0, then −1. (+1/0) lies 2.01 eV above the valence-band top and 3.92 eV below the conduction-band bottom. (0/−1) lies 2.75 eV above the valence-band top and 3.18 eV below the conduction-band bottom.", "Counting from the valence-band top, the study from r²SCAN's energies, in the same gap, has (+1/0) at 2.02 eV; (0/−1) at 2.68 eV.", "At a charge of −1, it has 1 O at 1.50 Å, where O had 1 O at 1.47 Å. At a charge of 0, with one unpaired electron and 61% of the atoms' spin on one N, it has 1 O at 1.37 Å, where O had 1 O at 1.47 Å. At a charge of +1, with two unpaired electrons and 86% of the atoms' spin on one N and one O, it has 1 O at 1.27 Å, where O had 1 O at 1.47 Å.", "At a charge of +1, HSE06 leaves a force of 1.4 eV/Å, net of any in the perfect cell, on an atom, so that state might gain up to some tenths of an eV by relaxing.", "HSE06 often makes so wide a gap too narrow, by a few tenths of an eV or, in the widest, by over 2 eV, so levels may lie further from one edge or both than is given, and one just inside the true gap may be missed."], "on_the_method": {"known_error": "Only two deep acceptors' levels were checked, which were 0.06 and 0.13 eV deeper than measured."}}, "run_times": {"this_property": ["Our DFT code, r²SCAN single point (6 atoms, 128 k-points): 6 s on 4 vCPUs (AMD EPYC).", "Our DFT code, HSE06 single point with band energies (6 atoms, 81 k-points, bands at 8 k-points): 38 s on 16 vCPUs (Intel Xeon).", "Our DFT code, r²SCAN single point with band energies (6 atoms, 256 k-points, bands at 4 k-points): 7 s on 4 vCPUs (Intel Xeon Platinum 8488C).", "Our DFT code, r²SCAN DFPT Γ-point phonons, permittivity and Born charges with their ground state (6 atoms, 128 k-points, further k-points of its own for the field's response): 11 s on 16 vCPUs (AMD EPYC).", "pydefect, finite-size charge corrections, 12 runs: 2 to 3 s each on 4 vCPUs, summing to 27 s.", "Its runs, timed or not, include those on the perfect crystal, and the semilocal search for the defect's structures."]}}